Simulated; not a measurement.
{"formula": "HfMo7", "space_group": "Im-3m", "property": "electric field gradients and quadrupole couplings", "method": {"name": "r²SCAN", "program": "dft", "known_error": "In our tests on 74 crystals, 83 quadrupole couplings of various elements lay typically 10% from the measured ones, and within 25% four times in five, though small ones can be far off."}, "notes": ["The gradients are for atoms at rest. Vzz is the tensor's principal value of largest size. A coupling is the size of eQVzz/h, for the isotope's tabulated quadrupole moment Q (Stone, IAEA, INDC(NDS)-0833, 2021). A site's number counts its element's sites in the structure's order.", "Spin–orbit coupling is left out, which can move the gradients at and beside Hf. In our tests it moved some heavy elements' by next to nothing, and Bi's in Bi₂Se₃ by over half."], "structure": {"cell": {"a": 6.366}, "sites": [["Hf", "2a", 0, 0, 0], ["Mo", "6b", 0, 0.5, 0.5], ["Mo", "8c", 0.25, 0.25, 0.25]], "relaxed_in": "r²SCAN", "starting_structure": "a calculated one, made by putting other elements into a structure from the Materials Project or the Crystallography Open Database and relaxing it with the learned potential PET-OMat"}, "values": {"sites": {"Hf": {"Vzz_1e21_V_per_m2": 0.0}, "Mo1": {"Vzz_1e21_V_per_m2": -1.72, "asymmetry": 0.0, "Vzz_axis": "along ⟨100⟩", "isotope": "95Mo", "quadrupole_coupling_size_MHz": 0.917, "highest_NQR_line_MHz": 0.275}, "Mo2": {"Vzz_1e21_V_per_m2": 3.64, "asymmetry": 0.0, "Vzz_axis": "along ⟨111⟩ (towards a neighbouring Hf)", "isotope": "95Mo", "quadrupole_coupling_size_MHz": 1.94, "highest_NQR_line_MHz": 0.581}}}, "ground_state": {"method": "r²SCAN", "program": "dft", "energy_above_hull_meV_per_atom": 37, "magnetic_order": "none"}, "notes_on_the_results": {"notes": ["By Löwdin's projections, Mo1's d orbitals hold 5.21 electrons, and dxy + dx²−y² − (dxz + dyz)/2 − dz² is 0.00, with z along the axis of Vzz; Mo2's d orbitals hold 5.28 electrons, and dxy + dx²−y² − (dxz + dyz)/2 − dz² is −0.17, with z along the axis of Vzz. These counts move charge from anions to cations, so they compare only between sites with like neighbours, and to about 0.03 electron. A positive imbalance makes Vzz more positive, but uneven p orbitals, which aren't counted, often outweigh it."]}, "run_times": {"this_property": ["r²SCAN single point with electric field gradients, 2 runs (8 atoms): 22 s (12×12×12 k-mesh) and 31 s (15×15×15 k-mesh) on 4 vCPUs (Intel Xeon).", "r²SCAN single point (8 atoms, 9×9×9 k-mesh): 15 s on 4 vCPUs (Intel Xeon).", "Together these used 4.5 vCPU-minutes."]}}